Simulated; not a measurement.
{"formula": "ZrPd5Au2", "space_group": "Pbam", "property": "orbital make-up of the electronic states", "method": {"name": "r²SCAN, with Löwdin's projections of the states", "program": "our DFT code", "known_error": "In our tests on 61 crystals, our DFT code and VASP agreed within 0.05 eV on a centre and 1 point on a share nine times in ten, but another choice of orbitals often changes a share by 10 to 60% of itself, and typically moves a centre by 0.1 eV, or by 0.3 for an early metal's d and 0.7 for a metal's p."}, "notes": ["Our DFT code projects the states on free atoms' orbitals, made orthogonal by Löwdin's method, and our own script averages over energy, so counts and shares are approximate.", "A shell's centre is the mean energy of the middle 80% of its filled states, over all its element's atoms, and its marks are the means around their 10% and 90% points. Its count includes its share of the bonds, so a formally empty shell has one too.", "Energies are from the Fermi level, and states are counted down to −12 eV, or −17 for Zr 4d. A shell may have gaps between its marks, so its centre is a mean and needn't be a level. Weight in a distant band can pull a mark far out, and the centre too.", "Densities of states are of both spins, and are converged to about 5%, except beside narrow peaks and in dips. Those at the Fermi level are averaged over about 0.1 eV, so beside a steep edge they take in its tail.", "The rest of the states lies in shells that aren't named, such as most elements' outer s, or in no orbital, as between the atoms. Most metals' empty p shells aren't projected on, so their neighbours' counts and shares take in part of that weight.", "These states are calculated without spin–orbit coupling, which would split Au 5d."], "structure": {"cell": {"a": 5.652, "b": 11.245, "c": 4.06}, "sites": [["Zr", "2a", 0, 0, 0], ["Pd", "2c", 0, 0.5, 0], ["Pd", "4g", 0.0112, 0.2424, 0], ["Pd", "4h", 0.2407, 0.8791, 0.5], ["Au", "4h", 0.2334, 0.6291, 0.5]], "relaxed_in": "r²SCAN", "starting_structure": "a calculated one from the Alexandria database"}, "values": {"filled_shells": {"Zr 4d": {"electrons_per_atom": 2.8, "centre_eV": -3.49, "lower_mark_eV": -5.9, "upper_mark_eV": -0.9}, "Pd 4d": {"electrons_per_atom": 9.3, "centre_eV": -2.77, "lower_mark_eV": -5.1, "upper_mark_eV": -1.1}, "Au 5d": {"electrons_per_atom": 9.6, "centre_eV": -4.77, "lower_mark_eV": -5.9, "upper_mark_eV": -2.1}}, "states_at_the_fermi_level_per_eV_per_atom": 0.29, "mean_states_per_eV_per_atom_in_ranges_from_the_fermi_level": {"−1.5 to 0 eV": 1.01, "−0.3 to 0 eV": 0.29, "0 to 0.3 eV": 0.4, "0 to 1.5 eV": 0.45}, "shares_at_the_fermi_level_percent": {"Pd 4d": 42, "Zr 4d": 15, "Au 5d": 5, "the rest": 38}, "states_at_the_fermi_level_per_eV_per_atom_of_its_element": {"Zr 4d": 0.36, "Pd 4d": 0.19, "Au 5d": 0.059}}, "ground_state": {"method": "r²SCAN", "program": "our DFT code", "energy_above_hull_meV_per_atom": 21, "magnetic_order": "none"}, "notes_on_the_results": {"notes": ["Within 1.5 eV of the Fermi level the density of states, per eV and atom and averaged over about 0.1 eV, is highest (1.91) at −1.05 eV. Within 1.5 eV of the Fermi level it is lowest (0.27) at −0.10 eV."]}, "run_times": {"this_property": ["Our DFT code, r²SCAN single point with density of states (16 atoms, 252 k-points, 1,152-point k-mesh for the density of states): 46 s on 16 vCPUs (AMD EPYC)."]}}